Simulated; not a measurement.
{"series": "Ir in elemental metals, between the sites", "what_changes": "the host", "about": "These values are gathered from the members' own records, and the series may have further members that aren't given here. A pair of members is compared in the methods that have both. The methods disagree on it if two put it in opposite orders, each by more than any stated margin, and it's otherwise too close to tell if one is within that margin. Signs are counted likewise. A percentage is null where the mean size is within the margin. Agreement between methods doesn't show that they're right.", "quantities": [{"quantity": "the solution energy from the guest's element, in eV", "methods_and_checks": [{"for": ["Ti", "Zr", "Nb", "Hf", "Ta", "β-Ta", "β-W"], "about": "Calculated in the DFT code at 0 K, at r²SCAN's structures, which began from a learned potential's search. The other methods are single points. These solution energies haven't been checked against measurements."}, {"for": ["V"], "about": "The other methods are single points. These solution energies haven't been checked against measurements."}], "members": [{"member": "Ti", "r²SCAN": 0.11, "PBEsol": 0.33, "RPBE": 0.41, "optB86b-vdW": 0.3}, {"member": "V"}, {"member": "Zr", "r²SCAN": 0.09, "PBEsol": 0.28, "RPBE": 0.18, "optB86b-vdW": 0.22}, {"member": "Nb", "r²SCAN": 1.7, "PBEsol": 2.29, "RPBE": 1.9, "optB86b-vdW": 2.15}, {"member": "Hf", "r²SCAN": 0.96, "PBEsol": 1.18, "RPBE": 0.97, "optB86b-vdW": 1.1}, {"member": "Ta", "r²SCAN": 2.43, "PBEsol": 3.04, "RPBE": 2.52, "optB86b-vdW": 2.88}, {"member": "β-Ta", "r²SCAN": 1.54, "PBEsol": 1.73, "RPBE": 1.54, "optB86b-vdW": 1.61}, {"member": "β-W", "r²SCAN": 7.0, "PBEsol": 6.9, "RPBE": 6.51, "optB86b-vdW": 6.67}]}, {"quantity": "the migration barrier as an interstitial, along the easiest direction, in eV", "methods_and_checks": [{"for": ["Ti", "Zr", "Nb", "Hf", "Ta", "β-Ta", "β-W"], "about": "Calculated in the DFT code at 0 K, at r²SCAN's structures, which began from a learned potential's search. The other methods are single points. Fast diffusers' activation energies in Ti and Zr were on average 24% off the measured ones. That misses our mark for the values."}, {"for": ["V"], "about": "The other methods are single points. Fast diffusers' activation energies in Ti and Zr were on average 24% off the measured ones. That misses our mark for the values."}], "members": [{"member": "Ti", "r²SCAN": 0.39, "PBEsol": 0.32, "RPBE": 0.24, "optB86b-vdW": 0.29}, {"member": "V"}, {"member": "Zr", "note": "Its own record lists a doubt.", "r²SCAN": 0.25, "PBEsol": 0.33, "RPBE": 0.32, "optB86b-vdW": 0.33}, {"member": "Nb", "r²SCAN": 0.05, "PBEsol": 0.07, "RPBE": 0.06, "optB86b-vdW": 0.07}, {"member": "Hf", "note": "Its own record lists a doubt.", "r²SCAN": 0.16, "PBEsol": 0.2, "RPBE": 0.24, "optB86b-vdW": 0.22}, {"member": "Ta", "r²SCAN": 0.17, "PBEsol": 0.1, "RPBE": 0.13, "optB86b-vdW": 0.1}, {"member": "β-Ta", "r²SCAN": 0.93, "PBEsol": 0.87, "RPBE": 0.85, "optB86b-vdW": 0.82}, {"member": "β-W", "r²SCAN": 0.51, "PBEsol": 0.47, "RPBE": 0.51, "optB86b-vdW": 0.47}]}]}